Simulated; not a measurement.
{"material": "amorphous SiO₂/largely crystalline HfO₂ with an oxide layer of 75% Ge and 25% Ce", "family": "dipole layers between amorphous silica and largely crystalline hafnia", "design": {"dopant": "Ge", "codopant": "Ce", "share": 25}, "added_cations_1e14_per_cm2": {"Ce": 1.81, "Ge": 5.44}, "method": "Learned potentials made this structure. NEP89 quenched the two films, and PET-MAD relaxed them, and then, with every mass set to 25 u, melted the middle of the stack at 5000 K, held it at 3200 K for 4.5 ps, cooled it to 1400 K in 9 ps and then to 100 K, and relaxed it. r²SCAN at 500 eV (PAW, Γ point, dipole correction) then relaxed it for up to 12 steps, towards 0.12 eV/Å. Atoms tagged 0 stayed where the potentials put them, and those tagged 2 moved as one body. The undoped stacks' and crystalline oxides' values were calculated beforehand in the DFT code, with the same PAW files. A threshold shift is the vacuum step of a blank, which is the same stack with a layer of HfO₂, less this stack's.", "check_against_measurements": "This method missed its check: for six elements, differences between mean shifts were 0.32 V off, where 0.25 was allowed and predicting no change gives 0.44. That supports a large change's direction, and not its size. The other quantities are unchecked. No measured shift was compared for Ce. No measured shift was compared for Ge.", "limits": "There is no silicon channel, gate metal or fixed charge, and the layer was put at the interface by hand. The potentials have no explicit long-range electrostatics. PET-MAD's energies favour large dipoles more than r²SCAN's do, so it probably exaggerates differences between layers. The slab's free faces can set its gap. The melt's height is fixed by an assumed volume for each oxide, which the added thickness mostly repeats.", "note": "This is one small glass. Its step scatters from glass to glass by 0.6 to 1.2 V, depending on the layer, so only the mean of many is a prediction. A state's shares are as the DFT code divides it among the atoms, and another division would give other shares.", "zero_of_the_shifts": "The blank only adds HfO₂ to HfO₂, which should shift nothing, yet its vacuum step lies 0.26 ± 0.05 V from that of the stack with no layer, for an unknown cause. So the zero of these shifts is unsure by about that much, and those from the blank were mostly more negative than the measured ones.", "threshold_shift_of_all_cells_V": {"mean": -0.281, "standard_error": 0.07, "cells": 121, "mean_from_the_stack_with_no_layer": -0.006}, "r2SCAN": {"vacuum_step_hafnia_less_silica_eV": -0.026, "slab_gap_eV": 0.92, "highest_filled_state_shares": {"O": 0.96, "Si": 0.0, "Hf": 0.04, "Ce": 0.0, "Ge": 0.0}, "lowest_empty_state_shares": {"O": 0.04, "Si": 0.0, "Hf": 0.0, "Ce": 0.96, "Ge": 0.0}, "threshold_shift_V": -1.567, "largest_force_left_eV_per_angstrom": 0.086, "dopants": {"Ce": {"effective_coordination_number": 4.75, "oxygen_bond_angstrom": 2.216, "share_of_its_oxygens_on_Si": 0.27, "share_of_its_oxygens_on_Hf": 0.73}, "Ge": {"effective_coordination_number": 4.24, "oxygen_bond_angstrom": 1.796, "share_of_its_oxygens_on_Si": 0.25, "share_of_its_oxygens_on_Hf": 0.6}}, "Si_O_Si_bridges": 44, "oxygens_on_one_Si": 8, "O_O_bonds": 0}, "structure_from_the_learned_potentials": {"cell_angstrom": [10.5, 10.5, 29.0], "elements": "O O O Si O O Si O O Si Si Si O O Si Si O Si O Si O Si Si Si O O Si O Si O O O Si Si O O Si O O Si O O Si O O O O O O O O O O Si O Si Si O O Si O O O O O O O O Si O O O O O O O Hf Hf Hf Hf Hf Hf O Hf O Hf O O O O Hf O Hf O O O Hf O O Hf O O O O O O Hf Hf O O O O Hf Hf O O O O O O O O O O Hf O O O O O Hf Hf Hf Hf O Hf O Hf O O O O O Hf O O O Ce O O O Ge O O O O Ge O Ce Ge O O O O Ge Ge Ge O", "tags": "100100001000001110111101111100100010100001000010111100110001100001110101211222212111111212221122221122111111212121212111212221212211222212121221111111111111111111111111", "positions_angstrom": [[4.275, 1.982, 19.493], [1.394, 6.51, 7.487], [8.62, 4.161, 5.23], [0.729, 6.504, 10.885], [8.257, 10.079, 8.769], [5.277, 7.773, 5.701], [3.845, 8.242, 6.269], [9.301, 0.424, 6.668], [4.934, 8.376, 10.248], [4.896, 7.31, 8.98], [1.675, 0.043, 8.855], [8.517, 4.153, 8.357], [9.757, 8.275, 7.401], [2.667, 0.768, 7.818], [8.352, 9.751, 10.296], [6.305, 1.379, 11.321], [6.785, 1.972, 12.738], [6.628, 7.547, 6.555], [4.559, 5.855, 9.702], [3.357, 1.255, 10.937], [3.8, 2.296, 9.775], [7.718, 7.805, 12.12], [4.367, 3.67, 6.272], [4.832, 8.214, 11.88], [9.873, 9.862, 10.874], [10.369, 5.255, 11.385], [8.772, 4.987, 11.437], [0.702, 7.699, 11.968], [2.022, 5.938, 6.104], [6.277, 7.185, 8.122], [7.909, 8.222, 10.57], [3.202, 4.806, 6.138], [3.911, 0.792, 6.807], [8.727, 9.536, 7.319], [6.33, 2.309, 9.932], [3.847, 7.892, 7.873], [10.325, 9.038, 12.184], [3.892, 2.138, 5.849], [4.679, 3.568, 7.862], [0.535, 7.675, 8.207], [0.061, 2.708, 6.398], [7.257, 4.816, 15.059], [7.195, 4.681, 5.9], [7.486, 8.92, 6.487], [1.434, 8.998, 8.451], [0.747, 5.16, 5.387], [9.914, 7.349, 16.326], [3.81, 9.864, 6.027], [10.483, 7.065, 9.58], [7.393, 0.209, 11.11], [6.286, 8.372, 12.611], [2.449, 1.822, 12.133], [7.202, 4.192, 7.438], [10.064, 4.243, 6.049], [7.898, 6.208, 12.097], [3.706, 5.694, 11.107], [5.148, 2.332, 8.79], [7.341, 6.294, 5.839], [0.371, 0.977, 8.654], [3.088, 4.8, 13.783], [2.415, 0.08, 10.286], [2.702, 7.331, 5.515], [9.688, 4.899, 7.5], [8.979, 2.593, 8.474], [5.714, 4.137, 5.422], [2.242, 6.13, 10.582], [3.484, 4.494, 12.182], [8.298, 4.662, 9.909], [9.943, 1.676, 7.522], [4.448, 6.683, 12.14], [5.21, 1.019, 7.803], [4.822, 0.712, 11.46], [9.991, 0.875, 23.77], [9.333, 2.003, 18.949], [1.324, 1.862, 15.935], [1.242, 3.268, 21.755], [2.994, 4.685, 22.236], [1.242, 2.023, 23.342], [8.248, 7.267, 23.346], [8.274, 3.733, 19.529], [6.494, 4.686, 22.235], [8.371, 0.189, 19.424], [5.938, 0.126, 17.459], [8.524, 7.018, 18.069], [1.327, 8.37, 14.98], [10.141, 2.279, 17.014], [7.187, 7.244, 19.496], [8.253, 8.517, 21.763], [6.403, 4.649, 20.146], [1.243, 5.796, 21.955], [9.994, 9.932, 22.248], [1.245, 8.517, 21.762], [1.18, 8.605, 19.619], [10.35, 7.038, 19.044], [9.998, 8.564, 23.725], [2.993, 8.566, 23.718], [8.243, 2.021, 23.34], [2.991, 3.318, 23.711], [2.839, 9.835, 20.151], [4.672, 3.82, 19.398], [9.992, 3.316, 23.716], [4.742, 0.547, 21.952], [2.408, 6.98, 19.428], [2.294, 6.184, 14.116], [6.884, 2.21, 18.917], [3.459, 0.554, 17.641], [5.368, 7.064, 19.943], [1.099, 5.251, 19.08], [4.745, 5.8, 21.947], [8.559, 9.285, 18.067], [6.491, 3.317, 23.706], [2.875, 4.492, 19.991], [2.991, 9.934, 22.245], [2.052, 10.494, 16.57], [2.998, 6.123, 23.764], [10.063, 9.875, 20.145], [8.245, 0.544, 21.956], [8.315, 5.017, 18.028], [7.198, 7.916, 16.509], [0.565, 3.856, 17.769], [2.993, 0.877, 23.767], [10.018, 4.59, 20.156], [1.241, 0.545, 21.958], [4.74, 3.274, 21.752], [6.493, 9.935, 22.244], [6.502, 10.202, 20.123], [6.495, 6.124, 23.763], [4.706, 8.481, 18.767], [8.249, 3.268, 21.754], [8.246, 5.797, 21.952], [7.716, 1.348, 14.407], [4.527, 0.068, 19.294], [4.742, 2.023, 23.336], [4.746, 7.27, 23.342], [9.994, 6.122, 23.768], [9.995, 4.683, 22.24], [6.025, 2.224, 15.361], [1.245, 7.268, 23.347], [2.079, 3.623, 14.175], [6.496, 8.566, 23.716], [2.714, 0.11, 14.64], [4.744, 8.522, 21.76], [6.491, 0.877, 23.765], [3.391, 7.342, 17.581], [4.455, 4.737, 14.716], [1.925, 8.806, 17.722], [5.495, 3.562, 17.268], [1.157, 1.836, 13.79], [8.947, 8.531, 12.965], [9.473, 0.435, 14.343], [1.878, 6.128, 16.835], [8.876, 4.494, 14.371], [4.405, 8.476, 16.1], [0.052, 0.21, 17.143], [0.936, 9.966, 12.893], [3.636, 9.024, 12.611], [6.452, 1.866, 17.228], [10.179, 5.63, 14.44], [9.189, 9.358, 15.937], [5.992, 9.183, 16.295], [8.674, 3.922, 12.672], [9.399, 2.948, 15.017], [6.927, 10.075, 15.011], [8.107, 1.514, 16.58], [0.924, 6.572, 15.384], [5.766, 3.991, 15.527], [2.325, 9.176, 13.727], [4.635, 5.904, 18.461]]}, "structure_after_r2SCAN": {"cell_angstrom": [10.5, 10.5, 29.0], "elements": "O O O Si O O Si O O Si Si Si O O Si Si O Si O Si O Si Si Si O O Si O Si O O O Si Si O O Si O O Si O O Si O O O O O O O O O O Si O Si Si O O Si O O O O O O O O Si O O O O O O O Hf Hf Hf Hf Hf Hf O Hf O Hf O O O O Hf O Hf O O O Hf O O Hf O O O O O O Hf Hf O O O O Hf Hf O O O O O O O O O O Hf O O O O O Hf Hf Hf Hf O Hf O Hf O O O O O Hf O O O Ce O O O Ge O O O O Ge O Ce Ge O O O O Ge Ge Ge O", "tags": "100100001000001110111101111100100010100001000010111100110001100001110101211222212111111212221122221122111111212121212111212221212211222212121221111111111111111111111111", "positions_angstrom": [[4.404, 2.096, 19.185], [1.394, 6.51, 7.487], [8.62, 4.161, 5.23], [0.734, 6.503, 10.884], [8.257, 10.079, 8.769], [5.277, 7.773, 5.701], [3.845, 8.242, 6.269], [9.301, 0.424, 6.668], [4.971, 8.381, 10.228], [4.896, 7.31, 8.98], [1.675, 0.043, 8.855], [8.517, 4.153, 8.357], [9.757, 8.275, 7.401], [2.667, 0.768, 7.818], [8.348, 9.766, 10.301], [6.304, 1.408, 11.283], [6.743, 2.084, 12.658], [6.628, 7.547, 6.555], [4.553, 5.858, 9.685], [3.369, 1.264, 10.917], [3.802, 2.309, 9.757], [7.744, 7.814, 12.124], [4.367, 3.67, 6.272], [4.87, 8.208, 11.859], [9.874, 9.874, 10.854], [10.398, 5.218, 11.332], [8.795, 4.983, 11.418], [0.655, 7.689, 11.966], [2.022, 5.938, 6.104], [6.277, 7.185, 8.122], [7.912, 8.236, 10.571], [3.202, 4.806, 6.138], [3.911, 0.792, 6.807], [8.727, 9.536, 7.319], [6.347, 2.323, 9.892], [3.847, 7.892, 7.873], [10.33, 9.058, 12.172], [3.892, 2.138, 5.849], [4.679, 3.568, 7.862], [0.535, 7.675, 8.207], [0.061, 2.708, 6.398], [7.216, 4.958, 14.915], [7.195, 4.681, 5.9], [7.486, 8.92, 6.487], [1.434, 8.998, 8.451], [0.747, 5.16, 5.387], [9.893, 7.444, 16.183], [3.81, 9.864, 6.027], [10.488, 7.06, 9.572], [7.404, 0.237, 11.118], [6.308, 8.37, 12.608], [2.473, 1.878, 12.082], [7.202, 4.192, 7.438], [10.064, 4.243, 6.049], [7.955, 6.221, 12.088], [3.72, 5.706, 11.105], [5.148, 2.332, 8.79], [7.341, 6.294, 5.839], [0.371, 0.977, 8.654], [3.056, 4.834, 13.762], [2.427, 0.085, 10.273], [2.702, 7.331, 5.515], [9.688, 4.899, 7.5], [8.979, 2.593, 8.474], [5.714, 4.137, 5.422], [2.263, 6.186, 10.602], [3.499, 4.51, 12.175], [8.294, 4.673, 9.895], [9.943, 1.676, 7.522], [4.511, 6.674, 12.12], [5.21, 1.019, 7.803], [4.836, 0.709, 11.41], [9.974, 0.95, 23.595], [9.424, 2.081, 18.83], [1.318, 1.894, 15.804], [1.225, 3.343, 21.579], [2.977, 4.76, 22.06], [1.225, 2.098, 23.166], [8.231, 7.342, 23.17], [8.297, 3.788, 19.387], [6.477, 4.762, 22.059], [8.337, 0.288, 19.301], [5.9, 0.18, 17.3], [8.503, 7.07, 17.932], [1.368, 8.442, 14.892], [10.162, 2.356, 16.926], [7.132, 7.287, 19.322], [8.236, 8.592, 21.587], [6.432, 4.665, 19.969], [1.226, 5.871, 21.779], [9.978, 10.007, 22.073], [1.228, 8.592, 21.586], [1.151, 8.702, 19.464], [10.323, 7.128, 18.898], [9.981, 8.639, 23.549], [2.976, 8.641, 23.543], [8.226, 2.096, 23.165], [2.974, 3.393, 23.535], [2.822, 9.932, 19.98], [4.652, 3.955, 19.282], [9.975, 3.392, 23.54], [4.726, 0.622, 21.776], [2.41, 7.081, 19.283], [2.293, 6.245, 14.054], [7.025, 2.123, 18.8], [3.429, 0.604, 17.505], [5.315, 7.199, 19.792], [1.093, 5.348, 18.924], [4.728, 5.875, 21.772], [8.532, 9.362, 17.946], [6.474, 3.392, 23.53], [2.835, 4.574, 19.84], [2.974, 10.009, 22.069], [2.073, 10.531, 16.417], [2.981, 6.198, 23.588], [10.062, 9.971, 19.971], [8.228, 0.619, 21.78], [8.344, 5.073, 17.864], [7.177, 7.989, 16.373], [0.595, 3.936, 17.612], [2.976, 0.952, 23.591], [10.008, 4.68, 19.984], [1.224, 0.62, 21.782], [4.724, 3.348, 21.576], [6.476, 10.01, 22.068], [6.476, 10.222, 19.958], [6.478, 6.198, 23.587], [4.67, 8.576, 18.576], [8.232, 3.343, 21.578], [8.229, 5.872, 21.776], [7.714, 1.419, 14.293], [4.519, 0.156, 19.153], [4.725, 2.098, 23.16], [4.729, 7.345, 23.166], [9.977, 6.197, 23.592], [9.978, 4.758, 22.064], [6.074, 2.324, 15.282], [1.228, 7.344, 23.171], [1.97, 3.712, 14.097], [6.479, 8.64, 23.54], [2.759, 0.2, 14.499], [4.727, 8.597, 21.584], [6.474, 0.952, 23.589], [3.36, 7.417, 17.427], [4.389, 4.742, 14.739], [1.893, 8.863, 17.56], [5.631, 3.645, 17.22], [1.098, 1.892, 13.695], [8.952, 8.574, 12.964], [9.486, 0.561, 14.16], [1.824, 6.189, 16.741], [8.857, 4.581, 14.324], [4.373, 8.554, 15.912], [0.056, 0.242, 16.984], [0.973, 9.988, 12.812], [3.648, 9.02, 12.523], [6.491, 1.894, 17.128], [10.16, 5.716, 14.321], [9.171, 9.472, 15.869], [5.968, 9.25, 16.135], [8.699, 3.919, 12.646], [9.341, 3.055, 15.015], [6.907, 10.156, 14.861], [8.139, 1.468, 16.47], [0.896, 6.654, 15.283], [5.788, 4.078, 15.482], [2.37, 9.236, 13.65], [4.601, 5.988, 18.314]]}, "run_times": ["melt and quench of 2 cells with the learned potential PET-MAD, 64 runs (168 atoms): 2,099 to 6,248 s each on 4 vCPUs (AMD EPYC, Intel Xeon).", "r²SCAN relaxation, 127 runs (168 atoms): 336 to 10,335 s each on 16 vCPUs (AMD EPYC, Intel Xeon).", "HSE06 single point, 4 runs (168 atoms): 605 to 1,280 s each on 16 vCPUs (AMD EPYC, Intel Xeon)."]}